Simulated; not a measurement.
{"series": "The La vacancy on LaSi2 (ThSi2 type)", "what_changes": "the face", "about": "These values are gathered from the members' own records, and the series may have further members that aren't given here. A pair of members is compared in the methods that have both. The methods disagree on it if two put it in opposite orders, each by more than any stated margin, and it's otherwise too close to tell if one is within that margin. Signs are counted likewise. A percentage is null where the mean size is within the margin. Agreement between methods doesn't show that they're right.", "quantities": [{"quantity": "its migration barrier in the easiest direction, in eV", "methods_and_checks": ["Plane-wave DFT, on the structures of each member's meta-GGA, which began from a learned potential's search. PBEsol and RPBE are single points. A migration barrier is the highest saddle of the lowest route found on which the defect advances without end, over the lowest form that has the same atoms, which needn't lie on that route. The faces are bare and relaxed, and are ideal cuts unless a note says otherwise. A plane's energy here is the mean of an ideal cut's two sides, so a single face of another plane can be lower. This method missed its lab check. The main method differed from 11 measured barriers of a metal's own adatom, on faces of Al, Cu, Ir, Rh and W, by 22% on average (9 too high), and gave no value for 1 more. Our limit for passing is 20%. Vacancies, formation energies and compounds' faces are unchecked."], "members": [{"member": "(001)"}, {"member": "(112)", "note": "Its cell has 96 sites. The potential's search left paths untried or unsettled that might be lower. In r²SCAN the Si adatom on (112) forms for under 0.15 eV, so in equilibrium this face wouldn't stay as it was cut.", "r²SCAN": 1.81, "PBEsol": 1.96, "RPBE": 1.71}]}]}